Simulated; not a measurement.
{"material": "amorphous SiO₂/largely crystalline HfO₂ with an oxide layer of 50% La and 50% Na, at 10.9×10¹⁴ cations/cm²", "family": "thinner and thicker dipole layers between amorphous silica and largely crystalline hafnia", "design": {"dopant": "Na", "codopant": "La", "share": 50, "cations": 12}, "added_cations_1e14_per_cm2": {"La": 5.44, "Na": 5.44}, "method": "Learned potentials made this structure. NEP89 quenched the two films, and PET-MAD relaxed them, and then, with every mass set to 25 u, melted the middle of the stack at 5000 K, held it at 3200 K for 4.5 ps, cooled it to 1400 K in 9 ps and then to 100 K, and relaxed it. r²SCAN at 500 eV (PAW, Γ point, dipole correction) then relaxed it for up to 12 steps, towards 0.12 eV/Å. Atoms tagged 0 stayed where the potentials put them, and those tagged 2 moved as one body. The undoped stacks' and crystalline oxides' values were calculated beforehand in the DFT code, with the same PAW files. A threshold shift is the vacuum step of a blank, which is the same stack with a layer of HfO₂, less this stack's. The blank's layer has as many cations as this one. What HSE06 adds to the blank is taken from a blank with eight. No cell was tested for whether bonds still join the silica to the hafnia.", "check_against_measurements": "At this dose the method failed its check. With La, Al and Y, mean shifts from the blank were 0.37 V off, where predicting no shift gives 0.29, though the three came out in the measured order. From the stack with no layer, which wasn't the check's zero, they were 0.20 V off. The measured values were interpolated or scaled from other doses, and the other elements and quantities are unchecked at this one. Measured with La alone, in other stacks: −55 mV for each 10¹⁴/cm² (Suarez-Segovia et al., IEEE Electron Device Letters), and −0.35 V from a cap of unknown dose (Sato et al., VLSI Symposium 2008). No measured shift was compared for Na.", "limits": "There is no silicon channel, gate metal or fixed charge, and the layer was put at the interface by hand. The potentials have no explicit long-range electrostatics. PET-MAD's energies favour large dipoles more than r²SCAN's do, so it probably exaggerates differences between layers. The slab's free faces can set its gap. The melt's height is fixed by an assumed volume for each oxide, which the added thickness mostly repeats.", "note": "This is one small glass. Its step scatters from glass to glass by 0.6 to 1.2 V, depending on the layer, so only the mean of many is a prediction. A state's shares are as the DFT code divides it among the atoms, and another division would give other shares.", "zero_of_the_shifts": "The blank only adds HfO₂ to HfO₂, which should shift nothing, yet its vacuum step lies 0.41 ± 0.05 V from that of the stack with no layer, for an unknown cause. So the zero of these shifts is unsure by about that much, and those from the blank were mostly more negative than the measured ones.", "threshold_shift_of_all_cells_V": {"mean": -1.613, "standard_error": 0.081, "cells": 126, "mean_from_the_stack_with_no_layer": -1.198}, "r2SCAN": {"vacuum_step_hafnia_less_silica_eV": -1.136, "slab_gap_eV": 3.702, "highest_filled_state_shares": {"Si": 0.06, "O": 0.94, "Hf": 0.0, "Na": 0.01, "La": 0.0}, "lowest_empty_state_shares": {"Si": 0.0, "O": 0.46, "Hf": 0.54, "Na": 0.0, "La": 0.01}, "threshold_shift_V": -0.213, "largest_force_left_eV_per_angstrom": 0.094, "dopants": {"La": {"effective_coordination_number": 5.14, "oxygen_bond_angstrom": 2.422, "share_of_its_oxygens_on_Si": 0.54, "share_of_its_oxygens_on_Hf": 0.5}, "Na": {"effective_coordination_number": 4.13, "oxygen_bond_angstrom": 2.397, "share_of_its_oxygens_on_Si": 0.76, "share_of_its_oxygens_on_Hf": 0.32}}, "Si_O_Si_bridges": 39, "oxygens_on_one_Si": 18, "O_O_bonds": 0}, "structure_from_the_learned_potentials": {"cell_angstrom": [10.5, 10.5, 30.0], "elements": "Si O Si Si Si O O O O Si O O Si O O O O O Si O O Si O O Si Si O Si O Si O O O O Si O O Si O Si O O O Si Si O Si Si Si O Si O O O Si O O O O O O O O Si O O O O O Si O O O Hf Hf Hf Hf Hf Hf O Hf O Hf O O O O O Hf Hf O O O O Hf O O O Hf O O O O O Hf O O O O Hf Hf Hf Hf O O O O O O O O Hf O Hf O O O Hf O O O O Hf O O O O Hf O Hf O O Hf O O Na O Na Na O Na O O La O La La La O O La Na O La O Na O O", "tags": "111101100011101111100011001001100010010001111001001111000110010000110111121221211111212122211222211112121211212212112211112112211122112222221222111111111111111111111111", "positions_angstrom": [[0.585, 6.452, 14.841], [8.388, 10.38, 11.741], [8.081, 8.846, 11.358], [2.682, 7.917, 9.431], [8.864, 7.868, 6.372], [9.821, 2.369, 11.918], [2.326, 7.605, 10.961], [5.533, 2.681, 6.709], [7.373, 4.471, 6.069], [2.384, 2.802, 8.925], [5.368, 8.002, 13.852], [9.304, 4.219, 10.293], [5.605, 4.814, 11.736], [10.433, 10.126, 8.6], [3.348, 9.413, 9.36], [8.938, 1.276, 9.827], [0.485, 0.053, 11.596], [3.249, 1.647, 9.707], [7.959, 7.521, 9.402], [9.747, 3.645, 5.42], [7.304, 3.575, 8.513], [9.928, 2.061, 5.8], [5.966, 6.38, 11.966], [0.42, 4.809, 14.569], [4.35, 5.27, 8.829], [6.373, 3.944, 7.219], [0.911, 4.585, 11.887], [0.784, 9.171, 7.588], [3.167, 4.187, 8.71], [4.36, 3.479, 14.063], [5.744, 3.579, 14.939], [6.188, 0.344, 5.69], [8.029, 0.079, 7.536], [1.421, 7.861, 8.273], [0.115, 3.572, 11.032], [2.064, 2.247, 7.461], [4.922, 0.519, 8.043], [8.122, 0.37, 15.606], [10.311, 8.581, 6.451], [8.949, 4.845, 6.202], [3.718, 6.763, 8.908], [9.88, 6.838, 15.822], [9.182, 7.951, 10.47], [8.464, 4.625, 9.031], [4.194, 0.298, 9.506], [1.906, 10.106, 6.904], [2.13, 1.106, 6.328], [9.683, 0.848, 11.28], [5.07, 1.144, 6.543], [5.334, 5.141, 7.56], [6.588, 7.094, 13.309], [7.728, 8.16, 12.756], [5.165, 0.33, 10.787], [7.646, 5.95, 9.49], [7.746, 10.481, 5.93], [3.649, 1.097, 5.744], [9.071, 6.394, 5.697], [5.106, 4.756, 10.188], [6.768, 3.764, 12.09], [9.815, 1.931, 7.429], [0.899, 1.515, 5.329], [7.265, 0.274, 14.249], [9.45, 4.824, 7.759], [9.256, 0.728, 8.368], [8.181, 7.773, 7.857], [7.981, 8.925, 5.49], [4.098, 1.948, 13.633], [7.437, 9.948, 16.801], [8.751, 1.072, 5.213], [1.42, 3.616, 15.088], [6.94, 8.557, 10.176], [1.039, 2.899, 9.837], [7.319, 6.528, 18.442], [7.006, 9.098, 24.358], [6.046, 2.772, 16.915], [8.756, 6.514, 23.259], [5.253, 1.262, 23.257], [3.455, 3.686, 20.83], [5.253, 6.512, 23.26], [1.215, 3.521, 16.716], [7.018, 2.445, 20.5], [4.472, 7.134, 18.366], [10.344, 0.166, 20.72], [4.798, 1.369, 16.576], [1.752, 10.393, 24.728], [8.802, 3.467, 20.065], [0.008, 5.105, 22.78], [10.304, 5.453, 18.82], [0.005, 9.101, 24.359], [1.753, 6.512, 23.264], [0.001, 10.355, 22.775], [1.631, 6.684, 21.151], [1.603, 1.16, 21.088], [3.502, 10.35, 22.773], [0.005, 3.849, 24.361], [7.005, 2.375, 22.969], [1.752, 2.699, 24.784], [7.034, 2.106, 18.575], [8.502, 9.558, 18.454], [8.401, 4.384, 16.652], [9.252, 6.4, 21.066], [8.756, 7.95, 24.786], [1.371, 9.25, 20.179], [5.253, 10.391, 24.729], [5.692, 5.758, 19.253], [0.005, 7.631, 22.969], [4.111, 9.42, 20.055], [8.636, 1.187, 21.216], [8.752, 10.391, 24.733], [3.209, 7.493, 20.043], [8.755, 1.263, 23.258], [3.505, 9.098, 24.357], [0.121, 7.554, 19.969], [1.754, 7.952, 24.787], [6.789, 9.439, 19.441], [3.568, 2.255, 19.505], [7.006, 10.348, 22.773], [3.503, 7.625, 22.971], [5.211, 4.448, 17.729], [9.256, 9.022, 20.441], [5.266, 7.238, 20.996], [5.878, 9.372, 21.066], [0.004, 2.383, 22.966], [2.828, 0.41, 19.619], [3.186, 9.712, 14.015], [7.005, 7.625, 22.97], [8.751, 5.141, 24.73], [8.963, 6.112, 17.463], [2.362, 0.027, 17.775], [2.062, 6.683, 15.529], [5.254, 2.699, 24.783], [3.5, 5.098, 22.777], [10.212, 4.636, 20.736], [3.587, 5.376, 19.82], [7.002, 5.099, 22.775], [3.503, 2.376, 22.97], [5.252, 5.14, 24.733], [3.503, 3.847, 24.36], [8.756, 2.7, 24.786], [1.751, 1.264, 23.255], [5.578, 1.006, 21.141], [5.254, 7.95, 24.784], [7.004, 3.847, 24.358], [1.754, 5.142, 24.74], [9.775, 0.568, 18.764], [2.104, 1.568, 12.22], [0.64, 7.36, 13.514], [10.344, 9.574, 13.66], [6.741, 2.094, 10.388], [5.7, 3.993, 20.54], [0.31, 6.645, 11.382], [1.511, 3.833, 20.684], [9.704, 0.088, 15.653], [9.569, 2.661, 17.694], [1.23, 2.208, 14.391], [8.05, 3.906, 14.165], [2.848, 5.418, 17.438], [3.022, 7.539, 13.219], [9.689, 8.024, 18.131], [7.893, 1.995, 16.018], [5.363, 10.414, 13.156], [5.312, 9.312, 17.599], [7.32, 5.998, 14.209], [2.75, 0.863, 15.64], [1.838, 7.218, 18.605], [1.056, 8.665, 16.996], [3.073, 3.993, 15.01], [4.361, 4.544, 12.808]]}, "structure_after_r2SCAN": {"cell_angstrom": [10.5, 10.5, 30.0], "elements": "Si O Si Si Si O O O O Si O O Si O O O O O Si O O Si O O Si Si O Si O Si O O O O Si O O Si O Si O O O Si Si O Si Si Si O Si O O O Si O O O O O O O O Si O O O O O Si O O O Hf Hf Hf Hf Hf Hf O Hf O Hf O O O O O Hf Hf O O O O Hf O O O Hf O O O O O Hf O O O O Hf Hf Hf Hf O O O O O O O O Hf O Hf O O O Hf O O O O Hf O O O O Hf O Hf O O Hf O O Na O Na Na O Na O O La O La La La O O La Na O La O Na O O", "tags": "111101100011101111100011001001100010010001111001001111000110010000110111121221211111212122211222211112121211212212112211112112211122112222221222111111111111111111111111", "positions_angstrom": [[0.327, 6.467, 14.722], [8.264, 10.406, 11.684], [7.92, 8.878, 11.318], [2.677, 7.915, 9.417], [8.864, 7.868, 6.372], [9.781, 2.369, 11.872], [2.262, 7.594, 10.925], [5.533, 2.681, 6.709], [7.373, 4.471, 6.069], [2.384, 2.802, 8.925], [5.187, 8.042, 13.843], [9.319, 4.278, 10.298], [5.496, 4.841, 11.732], [10.433, 10.126, 8.6], [3.339, 9.411, 9.356], [8.9, 1.29, 9.806], [0.354, -0.007, 11.61], [3.235, 1.636, 9.702], [7.895, 7.52, 9.39], [9.747, 3.645, 5.42], [7.304, 3.575, 8.513], [9.928, 2.061, 5.8], [5.838, 6.409, 11.954], [0.133, 4.822, 14.471], [4.35, 5.27, 8.829], [6.373, 3.944, 7.219], [0.941, 4.55, 11.881], [0.784, 9.171, 7.588], [3.167, 4.187, 8.71], [4.117, 3.496, 13.978], [5.484, 3.577, 14.876], [6.188, 0.344, 5.69], [8.029, 0.079, 7.536], [1.421, 7.861, 8.273], [0.111, 3.564, 11.022], [2.064, 2.247, 7.461], [4.922, 0.519, 8.043], [7.901, 0.41, 15.522], [10.311, 8.581, 6.451], [8.949, 4.845, 6.202], [3.718, 6.763, 8.908], [9.646, 6.898, 15.712], [9.066, 7.972, 10.496], [8.458, 4.633, 9.03], [4.184, 0.294, 9.499], [1.906, 10.106, 6.904], [2.13, 1.106, 6.328], [9.596, 0.843, 11.27], [5.07, 1.144, 6.543], [5.334, 5.141, 7.56], [6.418, 7.147, 13.302], [7.533, 8.234, 12.731], [5.148, 0.33, 10.786], [7.612, 5.946, 9.472], [7.746, 10.481, 5.93], [3.649, 1.097, 5.744], [9.071, 6.394, 5.697], [5.102, 4.747, 10.168], [6.657, 3.794, 12.094], [9.815, 1.931, 7.429], [0.899, 1.515, 5.329], [7.136, 0.368, 14.111], [9.45, 4.824, 7.759], [9.256, 0.728, 8.368], [8.181, 7.773, 7.857], [7.981, 8.925, 5.49], [3.846, 1.977, 13.522], [7.146, 9.949, 16.641], [8.751, 1.072, 5.213], [1.16, 3.631, 14.959], [6.828, 8.546, 10.104], [1.02, 2.892, 9.813], [6.973, 6.475, 18.288], [6.664, 9.08, 24.223], [5.736, 2.731, 16.816], [8.414, 6.496, 23.124], [4.911, 1.244, 23.122], [3.12, 3.646, 20.714], [4.911, 6.493, 23.126], [0.945, 3.526, 16.588], [6.686, 2.425, 20.393], [4.145, 7.081, 18.245], [10.024, 0.186, 20.594], [4.5, 1.339, 16.435], [1.41, 10.374, 24.593], [8.463, 3.485, 20.007], [-0.334, 5.087, 22.645], [9.946, 5.428, 18.662], [-0.337, 9.082, 24.224], [1.411, 6.494, 23.129], [-0.341, 10.336, 22.64], [1.275, 6.661, 21.021], [1.286, 1.165, 20.97], [3.16, 10.331, 22.638], [-0.337, 3.83, 24.226], [6.663, 2.357, 22.834], [1.41, 2.68, 24.65], [6.731, 2.091, 18.481], [8.189, 9.619, 18.326], [8.157, 4.41, 16.533], [8.914, 6.418, 20.936], [8.414, 7.931, 24.651], [1.043, 9.254, 20.087], [4.911, 10.372, 24.595], [5.365, 5.711, 19.142], [-0.337, 7.612, 22.834], [3.797, 9.367, 19.936], [8.292, 1.172, 21.089], [8.41, 10.373, 24.599], [2.877, 7.452, 19.912], [8.413, 1.244, 23.124], [3.163, 9.08, 24.222], [-0.216, 7.588, 19.857], [1.412, 7.934, 24.653], [6.459, 9.42, 19.276], [3.245, 2.23, 19.38], [6.664, 10.33, 22.638], [3.161, 7.606, 22.837], [4.881, 4.397, 17.624], [8.924, 9.054, 20.31], [4.955, 7.2, 20.871], [5.573, 9.335, 20.913], [-0.338, 2.364, 22.831], [2.529, 0.377, 19.524], [2.968, 9.734, 13.969], [6.663, 7.607, 22.835], [8.409, 5.122, 24.596], [8.647, 6.164, 17.316], [2.019, 0.016, 17.696], [1.805, 6.685, 15.416], [4.912, 2.68, 24.648], [3.158, 5.079, 22.642], [9.894, 4.659, 20.601], [3.257, 5.346, 19.708], [6.66, 5.081, 22.64], [3.161, 2.357, 22.835], [4.91, 5.122, 24.598], [3.161, 3.829, 24.226], [8.414, 2.681, 24.652], [1.409, 1.246, 23.12], [5.239, 0.972, 21.006], [4.912, 7.931, 24.649], [6.662, 3.828, 24.224], [1.412, 5.123, 24.605], [9.464, 0.617, 18.657], [1.952, 1.478, 12.19], [0.401, 7.352, 13.387], [9.935, 9.472, 13.62], [6.695, 2.115, 10.422], [5.355, 3.962, 20.436], [0.249, 6.6, 11.254], [1.178, 3.827, 20.528], [9.475, 0.099, 15.626], [9.3, 2.744, 17.654], [0.964, 2.222, 14.275], [7.864, 3.937, 14.148], [2.546, 5.386, 17.329], [2.813, 7.579, 13.21], [9.336, 8.054, 18.022], [7.635, 2.012, 15.974], [5.161, 10.471, 13.159], [5.047, 9.126, 17.407], [7.138, 6.068, 14.227], [2.413, 0.844, 15.562], [1.499, 7.226, 18.488], [0.709, 8.668, 16.884], [2.808, 4.023, 14.884], [4.209, 4.564, 12.733]]}, "run_times": ["melt and quench of 2 cells with the learned potential PET-MAD, 64 runs (168 atoms): 3,001 to 10,819 s each on 4 vCPUs (AMD EPYC, Intel Xeon).", "r²SCAN relaxation, 126 runs (168 atoms): 140 to 1,086 s each on 16 vCPUs (AMD EPYC, Intel Xeon).", "HSE06 single point, 4 runs (168 atoms): 629 to 934 s each on 16 vCPUs (AMD EPYC, Intel Xeon)."]}